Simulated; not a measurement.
{"formula": "SrEuGe2N4", "space_group": "I-4", "property": "magnetocrystalline anisotropy and orbital moments", "method": {"name": "r²SCAN with spin–orbit coupling, in the projected form, by second variation, and then self-consistently", "program": "dft", "known_error": "On insulators of Gd and Eu in our tests, the results that passed our checks missed the measured anisotropy by up to 0.4 meV for each such atom. r²SCAN has no unique form for spins that can tilt. On 60 random magnets with small cells, in the DFT code but with older PAW data and coarser k-meshes, the spin–orbit part in its multicollinear form, which we trust less, differed from the projected form's by a median of 21%, and had the other sign for 6."}, "notes": ["A half-filled f shell has next to no orbital moment, so its own anisotropy is small. In our tests on gadolinium and on compounds of it and of europium, the results that passed our checks missed the measured anisotropy by up to 0.4 meV for each such atom in insulators, in r²SCAN, and by up to 1.8 in metals, in PBEsol. Semilocal functionals put europium's filled f levels too high, so where they come near the Fermi level the miss can be larger. In our tests on its compounds they mostly came so near that no result passed them.", "The anisotropy is for 0 K, and includes the dipolar energy. We haven't tested the orbital moments against measurements.", "The remaining notes are on the crystal's structure and ground state.", "r²SCAN can make the volume of a compound of divalent Eu 5% too small.", "r²SCAN puts europium's filled 4f states too high, so the real gap may be much wider than r²SCAN's.", "r²SCAN can choose the wrong magnetic order, or give one to a crystal that really has none."], "caution": "Some of these results are doubtful; see the notes after them.", "values": {"anisotropy_constant_MJ_per_m3": -0.23, "anisotropy_energy_meV_per_magnetic_atom": -0.16, "easy_plane_at_right_angles_to": "c", "direction_is_clear_of_the_known_error": false, "spin_magnetisation_T": 0.72, "orbital_moments_μB": {"spins along c": {"Sr": -0.001, "Eu": -0.02}, "spins along a": {"Sr": -0.002, "Eu": -0.025}}}, "structure": {"cell": {"a": 5.63, "c": 7.17}, "sites": [["Sr", "2a", 0, 0, 0], ["Eu", "2c", 0, 0.5, 0.25], ["Ge", "2b", 0, 0, 0.5], ["Ge", "2d", 0, 0.5, 0.75], ["N", "8g", 0.1521, 0.2489, 0.6259]], "relaxed_in": "r²SCAN", "starting_structure": "a calculated one from the Open Quantum Materials Database"}, "ground_state": {"method": "r²SCAN", "program": "dft", "energy_above_hull_meV_per_atom": 37, "magnetic_order": "ferromagnetic"}, "notes_on_the_results": {"notes": ["Spin–orbit coupling is added to the collinear state by second variation, and then self-consistently. In r²SCAN the spin moments within atomic spheres are Eu 6.75 μB. Without spin–orbit coupling, and on a rough k-mesh, the gap is about 0.8 eV. With the coupling, the narrowest in the self-consistent runs is 0.48 eV.", "The spins come out lying in the plane at right angles to c. Along c they cost 0.162 meV per magnetic atom more, so K = −0.228 MJ/m³, to within about 0.007 from the k-points and their smearing. K is less than semilocal functionals can miss by for half-filled f shells, so which direction is easier isn't settled.", "In meV per magnetic atom, the energy along a less that along c is made of −0.137 from spin–orbit coupling in second variation, −0.023 from making it self-consistent and −0.002 from the dipolar fields between the atoms (without a sample's shape). Half the change in each element's spin–orbit energy is Sr −0.035, Eu −0.120, Ge −0.002, N −0.002. That splits what two elements cause together equally between them, and would add up to the first part if second order were exact.", "Orbital moments are means over a site's atoms, projected on orthogonalised (Löwdin) atomic orbitals, in second variation, and positive where parallel to the atom's spin.", "The anisotropy field 2|K|/M would be 0.80 T, but no field, magnetic hardness or energy product is given as a value, since K's sign isn't settled.", "The dipolar part is summed over the spin density of the run without spin–orbit coupling. It leaves out each atom's field on itself, taking an atom to be all the points that lie nearest to it. With touching spheres as the atoms, it would be +0.000 meV per magnetic atom, in place of −0.002.", "In its projected form, r²SCAN sees the spin density only along the direction that is being tested, so a tilt of the spins away from that direction has no exchange field.", "The finest k-mesh has 1,000 points, with a smearing of 0.05 eV. The directions are compared by their free energies at that smearing. The PAW data and the cutoff, of 561 eV, are the defaults of the DFT code."]}, "run_times": {"this_property": ["r²SCAN single point (8 atoms, 5×5×5 k-mesh, spin-polarised): 5 s on 8 vCPUs (AMD EPYC).", "NumPy and SciPy, dipolar sum over the spin density: 1 s on 8 vCPUs (AMD EPYC).", "r²SCAN single point with force-theorem magnetic anisotropy, continued from the converged state (8 atoms, 5×5×5 k-mesh, 10×10×10 k-mesh for the non-self-consistent bands, spin-polarised): 38 s on 8 vCPUs (AMD EPYC).", "r²SCAN+SOC single point, 2 runs (8 atoms, 10×10×10 k-mesh, non-collinear): 48 s to 1.7 min each on 8 vCPUs (AMD EPYC).", "Together these used 26 vCPU-minutes."]}}